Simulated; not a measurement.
{"formula": "MoRu3", "space_group": "Pmm2", "property": "Raman spectrum", "method": {"name": "harmonic modes at Γ, from force constants by perturbation theory in r²SCAN", "program": "The DFT code, with our own scripts for the modes and their symmetries", "known_error": "In our tests on 8 metals, half of 23 measured Raman lines were met within 2.1%, but three were 13 to 15% off."}, "notes": ["The lines' areas aren't calculated.", "The k-points can move a metal's low modes far: in our tests a denser mesh raised one by half in one metal, and made a large imaginary one real in another."], "caution": "Some of these results are doubtful; see the notes after them.", "values": {"lines_allowed_by_symmetry": 9, "strongest_line_cm-1": null, "strongest_line_percent_of_area": null, "strongest_line_efficiency_1e-9_per_cm_per_sr": null, "total_efficiency_1e-9_per_cm_per_sr": null, "lines": [{"frequency_cm-1": 129, "symmetry": "B1", "kinetic_energy_and_motion": "Ru 59%, Mo 41%"}, {"frequency_cm-1": 144, "symmetry": "B2", "kinetic_energy_and_motion": "Ru 62%, Mo 38%"}, {"frequency_cm-1": 160, "symmetry": "B1", "kinetic_energy_and_motion": "Ru 76%, Mo 24%"}, {"frequency_cm-1": 168, "symmetry": "A1", "kinetic_energy_and_motion": "Ru 79%, Mo 21%"}, {"frequency_cm-1": 185, "symmetry": "B2", "kinetic_energy_and_motion": "Ru 65%, Mo 35%"}, {"frequency_cm-1": 189, "symmetry": "A1", "kinetic_energy_and_motion": "Ru 99%"}, {"frequency_cm-1": 202, "symmetry": "B1", "kinetic_energy_and_motion": "Ru 90%"}, {"frequency_cm-1": 213, "symmetry": "B2", "kinetic_energy_and_motion": "Ru 97%"}, {"frequency_cm-1": 231, "symmetry": "A1", "kinetic_energy_and_motion": "Mo 55%, Ru 45%"}], "optical_modes_by_where_symmetry_allows_them": {"Raman and infrared": "3A1 + 3B1 + 3B2"}}, "structure": {"cell": {"a": 2.746, "b": 4.328, "c": 4.708}, "sites": [["Mo", "1a", 0, 0, 0], ["Ru", "1b", 0, 0.5, 0.3373], ["Ru", "1c", 0.5, 0, 0.4903], ["Ru", "1d", 0.5, 0.5, 0.8324]], "relaxed_in": "r²SCAN", "starting_structure": "a calculated one from the Alexandria database"}, "ground_state": {"method": "r²SCAN", "program": "dft", "energy_above_hull_meV_per_atom": 36, "magnetic_order": "none"}, "notes_on_the_results": {"notes": ["In r²SCAN the crystal has no gap, so any laser would be in resonance.", "A separate calculation of its harmonic spectrum, by frozen waves, found no imaginary mode at its own wavevectors.", "The remaining notes are on the crystal's structure and ground state.", "The crystal lies 36 meV per atom above another structure of this formula, one from the Materials Project in space group P6_3/mmc."]}, "run_times": {"this_property": ["r²SCAN DFPT Γ-point phonons with their ground state (4 atoms, 3,520 k-points): 13 min on 16 vCPUs (Intel Xeon)."]}}